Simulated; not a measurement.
{"material": "Ni(111) on Si₃N₄(0001) (β-silicon nitride structure)", "family": "metal films on covalent crystals", "design": {"metal": "Ni(111)", "substrate": "Si3N4(0001)"}, "interface": "Ni(111) on Si₃N₄(0001) (β-silicon nitride structure)", "metal_structure": "fcc", "model": "A clean film on a clean face, at 0 K. It is strained to a common cell with at least six of its atoms to a layer, and never to a smaller one or a multiple of that, even where the two lattices match, so it usually meets the face at many different sites. The work of adhesion is the work to part them, or twice the metal's surface energy if that is less. The contact angle follows from it by the Young–Dupré equation.", "method": "r²SCAN+rVV10 with PAW at 450 eV, in the DFT code. The learned potential PET-MAD searched for the face's reconstruction and the film's placing, and DFT relaxed the lowest that it found, with the ceramic's lower half held and the film's outer layers rigid. There is no dipole correction. Each material's crystal and surface energy, and an insulator's band edges, were calculated once beforehand, and aren't among this design's timed runs.", "check_against_measurements": {"summary": "This method failed its check. The work of adhesion was compared with published wetting, mostly read at second hand. Nearly all is of liquid drops, whose works were divided by 0.78, the median ratio of the liquids' measured tensions to the calculated surface energies. On 27 pairs, changes were 0.65 J/m² off, where 0.45 was allowed and predicting none gives 0.61, and the values were 0.7 J/m² too high on average, perhaps because the measured faces were oxidised. Changes of metal on one crystal were 0.44 off, against 0.70, and changes of crystal 0.92, against 0.36. The angle was not scored, and the height and the barrier are unchecked. Only six of the listed crystals were compared, and no film of Sb, Bi or a compound.", "properties": {}}, "known_limit": "The work to part is the strained film's, while the metal's surface energy is the unstrained one. The contact angle, the cap on the work of adhesion and any interface energy therefore mix the two, and may be biased where the strain changes the film's area by over 5%, as it does in this cell. The size of that bias wasn't calculated.", "warnings": ["The pair was screened for reactions by a potential with no spin, which can miss this metal's."], "work_of_adhesion_J_per_m2": 2.58, "work_to_part_J_per_m2": 2.58, "work_to_part_before_sides_relax_J_per_m2": 4.06, "work_to_part_by_PET_MAD_J_per_m2": 2.38, "given_back_as_sides_relax_J_per_m2": {"film": 0.45, "ceramic": 1.04}, "contact_angle_degrees": 88, "metal_surface_energy_J_per_m2": 2.47, "ceramic_surface_energy_mean_of_both_faces_J_per_m2": 3.14, "first_layer_above_highest_ceramic_atom_angstrom": 1.62, "first_layer_to_nearest_ceramic_atom": {"Ni–Si": {"least_angstrom": 2.13, "mean_angstrom": 2.53, "film_atoms": 9, "film_atoms_near_the_least": 5, "near_means_within_angstrom": 0.35}, "Ni–N": {"least_angstrom": 1.95, "mean_angstrom": 2.29, "film_atoms": 9, "film_atoms_near_the_least": 6, "near_means_within_angstrom": 0.35}}, "in_the_top_angstrom_of_a_cell_of_the_bare_face": "4 N and 3 Si", "area_angstrom2": 50.0, "film_principal_strains": [0.0329, 0.0329], "angle_as_laid_between_film_shortest_in_plane_bond_and_face_shortest_repeat_degrees": 0.0, "k_mesh": [4, 4, 1], "electron_barrier_with_HSE06_edges_eV": 3.93, "ceramic_HSE06_gap_on_its_mesh_eV": 5.77, "barrier_range_over_the_middle_atoms_eV": 0.66, "barrier_definition": "The bulk's HSE06 conduction edge, lined up on the electrostatic potential at the slab's middle atoms, less the slab's r²SCAN+rVV10 Fermi level. The range is the span of those atoms' line-ups. That span is between single sites of a thin, relaxed slab, and isn't the mean's error. In 173 test designs the innermost atoms alone moved the mean by at most about 0.25 eV.", "bulk_HSE06_and_r2SCAN_edges_seconds_on_16_CPUs": 40, "structure_relaxed_by_PET_MAD": {"cell_angstrom": [[7.595, 0.0, 0.0], [-3.798, 6.578, 0.0], [0.0, 0.0, 26.46]], "elements": ["Si", "Si", "Si", "N", "N", "N", "N", "Si", "Si", "Si", "N", "N", "N", "N", "Si", "Si", "Si", "N", "N", "N", "N", "Si", "Si", "Si", "N", "N", "N", "N", "Si", "Si", "Si", "N", "N", "N", "N", "Si", "Si", "Si", "N", "N", "N", "N", "Ni", "Ni", "Ni", "Ni", "Ni", "Ni", "Ni", "Ni", "Ni", "Ni", "Ni", "Ni", "Ni", "Ni", "Ni", "Ni", "Ni", "Ni", "Ni", "Ni", "Ni", "Ni", "Ni", "Ni", "Ni", "Ni", "Ni", "Ni", "Ni", "Ni", "Ni", "Ni", "Ni", "Ni", "Ni", "Ni"], "positions_angstrom": [[-2.221, 4.94, 6.086], [-0.219, 2.885, 6.134], [3.218, 6.413, 6.392], [1.299, 0.071, 6.286], [6.45, 1.471, 6.015], [3.501, 4.756, 5.941], [-0.791, 4.268, 5.5], [5.332, 1.457, 7.413], [3.554, 3.791, 7.425], [2.172, 1.129, 7.339], [1.731, 6.329, 7.454], [-2.39, 4.229, 7.655], [1.021, 2.484, 7.339], [3.681, 2.038, 7.194], [-1.591, 5.059, 8.875], [0.212, 2.671, 8.875], [1.379, 5.426, 8.875], [2.391, 0.204, 8.875], [6.223, 1.969, 8.875], [2.779, 4.405, 8.875], [0.0, 4.385, 8.875], [5.388, 1.507, 10.318], [3.61, 3.943, 10.328], [2.449, 1.173, 10.326], [1.373, 6.363, 10.35], [-2.38, 4.58, 10.336], [1.02, 2.154, 10.322], [3.81, 2.223, 10.317], [-1.464, 5.033, 11.688], [0.231, 2.602, 11.822], [1.385, 5.448, 11.856], [2.476, 0.174, 11.698], [6.213, 1.982, 11.76], [2.83, 4.503, 11.787], [0.076, 4.316, 11.88], [5.408, 1.547, 13.226], [3.694, 4.201, 13.251], [1.79, 0.352, 13.282], [1.232, 6.442, 13.28], [-2.377, 5.054, 13.158], [0.912, 1.885, 13.255], [3.955, 2.498, 13.414], [2.139, 11.174, 14.958], [4.67, 6.649, 15.294], [7.118, 11.142, 15.311], [3.506, 8.782, 14.787], [9.774, 6.63, 14.998], [4.693, 11.05, 15.09], [8.554, 9.053, 15.168], [7.274, 6.655, 14.858], [6.121, 8.952, 14.572], [3.402, 11.828, 16.976], [6.016, 7.448, 16.986], [0.92, 11.766, 17.101], [4.719, 9.576, 16.929], [3.348, 7.45, 17.013], [5.87, 11.853, 17.092], [2.248, 9.636, 16.977], [8.475, 7.448, 17.003], [7.188, 9.588, 17.058], [8.483, 5.974, 18.959], [7.217, 8.167, 18.959], [5.951, 5.974, 18.959], [5.951, 10.359, 18.959], [4.685, 8.167, 18.959], [3.42, 5.974, 18.959], [3.42, 10.359, 18.959], [2.154, 8.167, 18.959], [0.888, 10.359, 18.959], [2.154, 11.09, 20.96], [4.685, 6.705, 20.96], [7.217, 11.09, 20.96], [3.42, 8.898, 20.96], [9.749, 6.705, 20.96], [4.685, 11.09, 20.96], [8.483, 8.898, 20.96], [7.217, 6.705, 20.96], [5.951, 8.898, 20.96]]}, "structure_relaxed_by_DFT": {"cell_angstrom": [[7.595, 0.0, 0.0], [-3.798, 6.578, 0.0], [0.0, 0.0, 26.46]], "elements": ["Si", "Si", "Si", "N", "N", "N", "N", "Si", "Si", "Si", "N", "N", "N", "N", "Si", "Si", "Si", "N", "N", "N", "N", "Si", "Si", "Si", "N", "N", "N", "N", "Si", "Si", "Si", "N", "N", "N", "N", "Si", "Si", "Si", "N", "N", "N", "N", "Ni", "Ni", "Ni", "Ni", "Ni", "Ni", "Ni", "Ni", "Ni", "Ni", "Ni", "Ni", "Ni", "Ni", "Ni", "Ni", "Ni", "Ni", "Ni", "Ni", "Ni", "Ni", "Ni", "Ni", "Ni", "Ni", "Ni", "Ni", "Ni", "Ni", "Ni", "Ni", "Ni", "Ni", "Ni", "Ni"], "positions_angstrom": [[-2.221, 4.94, 6.086], [-0.219, 2.885, 6.134], [3.218, 6.413, 6.392], [1.299, 0.071, 6.286], [6.45, 1.471, 6.015], [3.501, 4.756, 5.941], [-0.791, 4.268, 5.5], [5.332, 1.457, 7.413], [3.554, 3.791, 7.425], [2.172, 1.129, 7.339], [1.731, 6.329, 7.454], [-2.39, 4.229, 7.655], [1.021, 2.484, 7.339], [3.681, 2.038, 7.194], [-1.591, 5.059, 8.875], [0.212, 2.671, 8.875], [1.379, 5.426, 8.875], [2.391, 0.204, 8.875], [6.223, 1.969, 8.875], [2.779, 4.405, 8.875], [0.0, 4.385, 8.875], [5.383, 1.506, 10.314], [3.606, 3.943, 10.33], [2.447, 1.177, 10.326], [1.369, 6.362, 10.345], [-2.386, 4.585, 10.337], [1.02, 2.156, 10.321], [3.809, 2.223, 10.306], [-1.477, 5.032, 11.699], [0.226, 2.599, 11.824], [1.375, 5.449, 11.856], [2.482, 0.175, 11.696], [6.209, 1.979, 11.747], [2.812, 4.49, 11.786], [0.065, 4.317, 11.888], [5.395, 1.543, 13.208], [3.683, 4.18, 13.254], [1.753, 0.361, 13.258], [1.241, 6.439, 13.283], [-2.402, 5.066, 13.156], [0.882, 1.88, 13.248], [3.964, 2.486, 13.412], [2.146, 11.153, 15.0], [4.718, 6.68, 15.31], [7.133, 11.141, 15.325], [3.461, 8.803, 14.839], [9.793, 6.639, 15.027], [4.689, 11.082, 15.067], [8.547, 9.009, 15.195], [7.252, 6.684, 14.903], [6.111, 8.931, 14.666], [3.431, 11.825, 17.012], [6.039, 7.44, 17.043], [0.929, 11.777, 17.129], [4.736, 9.59, 16.937], [3.388, 7.447, 17.056], [5.896, 11.848, 17.115], [2.263, 9.646, 17.006], [8.509, 7.451, 17.049], [7.214, 9.594, 17.096], [8.5, 5.974, 19.012], [7.234, 8.167, 19.012], [5.968, 5.974, 19.012], [5.968, 10.359, 19.012], [4.702, 8.167, 19.012], [3.437, 5.974, 19.012], [3.437, 10.359, 19.012], [2.171, 8.167, 19.012], [0.905, 10.359, 19.012], [2.171, 11.09, 21.013], [4.702, 6.705, 21.013], [7.234, 11.09, 21.013], [3.437, 8.898, 21.013], [9.766, 6.705, 21.013], [4.702, 11.09, 21.013], [8.5, 8.898, 21.013], [7.234, 6.705, 21.013], [5.968, 8.898, 21.013]]}, "notes_on_the_results": {"warnings": ["Relaxed from where they part, the two sides would give 2.68 J/m². The work to part is less, since a side lies lower when it's relaxed as it was first made."]}, "run_times": ["search of a film's placings with PET-MAD (78 atoms): 110 s on 16 vCPUs (AMD EPYC).", "r²SCAN+rVV10 relaxation of a slab, 5 runs (36 to 78 atoms): 44 to 701 s each on 16 vCPUs (AMD EPYC).", "r²SCAN+rVV10 levels of a slab (78 atoms): 186 s on 16 vCPUs (AMD EPYC)."]}